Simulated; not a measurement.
{"molecule": "Mo(CO)(PMe3)", "what": "The cross section and rate for the ionisation of carbonyl(trimethylphosphine)molybdenum by electrons, with its polarisability, in the gas", "formula": "C4H9MoOP", "ligands": {"CO": "carbonyl", "PMe3": "trimethylphosphine"}, "about": "Each species is calculated as one molecule in vacuum, in its lowest form found. Molecules are chosen to fill series, and some have never been made.", "series": ["The ions of M(CO)(PMe3), in the gas", "The ions of Mo(CO)L (L neutral), in the gas", "The ions of Mo(CO)ₙ(PMe3), in the gas", "The ions of Mo(CO)₂₋ₙ(PMe3)ₙ, in the gas"], "method": {"structure": "The lowest form found of the neutral, a triplet, from starts that the learned potential OrbMol-v2 proposed. It was relaxed in ωB97X-D3(BJ), in PySCF.", "cross_section": "The binary-encounter-Bethe (BEB) model of Kim and Rudd (Phys. Rev. A 50, 3954), a formula with no fitted constant, on the binding and kinetic energies of Hartree–Fock orbitals from PySCF 2.15.1. Those are in def2-TZVP. The level with the largest share (89%) of the orbital that ωB97X-D3(BJ)'s ion lacks is moved to ωB97M-V's vertical ionisation energy, as is any that lies above that, and the others keep Hartree–Fock's energies, which are often too deep. The rates depend strongly on those levels, so they're rougher than the peak. It's the total over all the ions that a collision gives, but leaves out excitation followed by autoionisation. Orbitals of like energies are listed together. Atoms beyond Ne have that basis uncontracted, and SBKJC core potentials, after Huo and Kim (Chem. Phys. Lett. 319, 576). Ionisation from those cores is left out.", "on_G₀W₀'s_levels": "The same sum, on ωB97X-D3(BJ)'s orbitals in that basis, with their binding energies from PySCF's G₀W₀ (density-fitted, by analytic continuation), and with no level moved. Each estimates a band of the photoelectron spectrum, without spin–orbit coupling, though beyond about 20 eV a real band often breaks up into satellites. Levels that DFT puts deeper than 40 eV only keep DFT's energies, and are marked so. A level's make-up is Löwdin's, in the free atoms' orbitals. Each spin has levels of its own, which only roughly stand for the ion's multiplets.", "dipole_and_polarisability": "ωB97M-V without its VV10 term, in PySCF, with all electrons in x2c-TZVPPall and diffuse functions. The polarisability is the electronic part alone, from the dipole in small static fields."}, "checks_against_measurements": ["On 1 measured peak cross section of a transition metal's compound, BEB on Hartree–Fock's levels is off by 0.30 Å² (2.0%), but that is too few to judge. BEB on G₀W₀'s levels is off by 9.7%.", "The rates, and the cross sections away from the peak, aren't checked.", "On 23 measured first photoelectron bands of transition metals' compounds (mostly closed shells), G₀W₀ is off by a mean of 0.25 eV (2.6%) and at most 0.7 eV, which passes the limit of 5% that was set beforehand. Their deeper levels aren't checked.", "On 16 measured polarisabilities (of hydrides, halides, three metallocenes and OsO4), ωB97M-V is off by a mean of 0.31 Å³ (3.6%), which passes the limit of 6% that was set beforehand, as do its trends. It had no case like this one, so this counts as unchecked."], "doubts": ["Some of these results are doubtful; see the notes after them."], "vertical_ionisation_energy_eV": {"ωB97M-V": 5.9, "PBE0-D3(BJ)": 5.98, "r²SCAN-D4": 6.06, "B2GP-PLYP-D3(BJ)": 6.13, "CCSD(T)": 6.13}, "Hartree–Fock_orbitals_[binding_eV,kinetic_eV,electrons]": [[6.2, 41.9, 1, "moved to the ionisation energy"], [6.4, 39.9, 1], [7.9, 36.5, 1], [8.6, 50.0, 2], [9.1, 49.5, 1], [10.7, 27.0, 1], [11.1, 29.9, 1], [12.8, 43.7, 1], [12.9, 30.5, 4], [13.2, 45.0, 1], [13.9, 50.0, 1], [14.5, 49.8, 2], [14.6, 34.3, 1], [14.8, 27.7, 1], [15.0, 35.2, 1], [15.3, 26.8, 3], [15.5, 38.1, 1], [16.2, 24.9, 4], [16.6, 24.2, 2], [18.0, 63.1, 1], [19.3, 56.6, 1], [19.9, 22.7, 1], [20.1, 28.0, 1], [25.7, 33.5, 4], [28.2, 24.8, 2], [36.1, 73.9, 1], [37.2, 76.2, 1], [45.0, 51.0, 1], [46.1, 49.6, 1], [47.0, 48.8, 1], [50.7, 49.0, 3], [77.7, 32.8, 1], [81.2, 32.2, 1], [305.6, 435.9, 8], [558.0, 794.4, 2]], "BEB_cross_section_Å²": {"8 eV": 0.673, "10 eV": 1.79, "12 eV": 3.04, "15 eV": 5.22, "20 eV": 9.81, "30 eV": 16.2, "50 eV": 21.1, "70 eV": 22.1, "100 eV": 21.3, "200 eV": 16.8, "500 eV": 9.78, "1000 eV": 5.92}, "its_peak": {"eV": 70, "Å²": 22.1}, "BEB_rate_coefficient_for_Maxwellian_electrons_m³_per_s": {"kT = 2 eV": {"value": 2.1e-15, "with_the_methods'_highest_and_lowest_ionisation_energies": [2e-15, 2.1e-15]}, "kT = 3 eV": {"value": 9.8e-15, "with_the_methods'_highest_and_lowest_ionisation_energies": [9.4e-15, 9.8e-15]}, "kT = 5 eV": {"value": 4.3e-14, "with_the_methods'_highest_and_lowest_ionisation_energies": [4.2e-14, 4.3e-14]}, "kT = 10 eV": {"value": 1.8e-13, "with_the_methods'_highest_and_lowest_ionisation_energies": [1.8e-13, 1.8e-13]}}, "on_G₀W₀'s_levels": {"G₀W₀_levels_[binding_eV,kinetic_eV,electrons,make-up]": [[5.9, 47.7, 1, "67% Mo 4d"], [6.3, 35.5, 1, "67% Mo 4d, 30% Mo 5s"], [6.3, 44.9, 1, "65% Mo 4d"], [6.6, 49.2, 1, "78% Mo 4d"], [6.7, 47.1, 1, "93% Mo 4d"], [6.9, 47.7, 1, "74% Mo 4d"], [9.9, 28.3, 1, "46% P 3p"], [10.2, 29.3, 1, "44% P 3p, 20% Mo 4d"], [11.9, 30.0, 4, "59% C 2p"], [12.5, 49.8, 6, "46% O 2p, 32% C 2p"], [13.8, 29.4, 2, "56% C 2p, 36% H 1s"], [14.2, 27.3, 4, "58% C 2p, 34% H 1s"], [15.0, 25.2, 4, "57% C 2p, 29% H 1s"], [15.4, 25.2, 2, "54% C 2p, 28% H 1s"], [16.2, 61.9, 2, "38% O 2p, 24% C 2s"], [17.9, 23.7, 2, "37% C 2p, 26% P 3s"], [22.5, 34.4, 4, "52% C 2s, 36% H 1s"], [24.4, 24.4, 2, "41% C 2s, 23% H 1s"], [30.9, 76.1, 2, "59% O 2s"], [41.9, 50.0, 2, "98% Mo 4p", "DFT's"], [43.1, 49.0, 2, "96% Mo 4p", "DFT's"], [43.7, 49.5, 2, "98% Mo 4p", "DFT's"], [69.9, 32.9, 2, "96% Mo 4s", "DFT's"], [279.7, 435.5, 8, "99% C 1s", "DFT's"], [522.1, 793.8, 2, "100% O 1s", "DFT's"]], "BEB_cross_section_Å²": {"8 eV": 1.45, "10 eV": 3.16, "12 eV": 4.83, "15 eV": 7.96, "20 eV": 13.6, "30 eV": 20.8, "50 eV": 25.8, "70 eV": 26.5, "100 eV": 25.2, "200 eV": 19.5, "500 eV": 11.3, "1000 eV": 6.78}, "its_peak": {"eV": 66, "Å²": 26.5}, "BEB_rate_coefficient_for_Maxwellian_electrons_m³_per_s": {"kT = 2 eV": 3.6e-15, "kT = 3 eV": 1.6e-14, "kT = 5 eV": 6.3e-14, "kT = 10 eV": 2.4e-13}, "agreement": "Its first level, at 5.86 eV, is 1% below ωB97M-V's vertical ionisation energy. Its peak is 20% above that on Hartree–Fock's levels, and its rate at kT = 3 eV is 60% above theirs."}, "in_ωB97M-V": {"dipole_moment_D": 5.03, "mean_polarisability_Å³": 21.1}, "atoms_in_ωB97X-D3(BJ)_Å": "Mo 0.000 0.000 0.000; C 1.220 0.968 0.992; O 2.071 1.558 1.571; C 2.828 0.978 -1.810; P 1.977 -0.495 -1.159; C 3.255 -1.276 -0.122; C 1.974 -1.594 -2.627; H 3.040 1.659 -0.973; H 2.170 1.497 -2.523; H 3.767 0.705 -2.315; H 3.471 -0.613 0.727; H 4.176 -1.459 -0.697; H 2.876 -2.231 0.269; H 1.581 -2.582 -2.343; H 1.314 -1.171 -3.399; H 2.984 -1.719 -3.049", "notes_on_the_results": {"doubts": ["In the reference determinant of B2GP-PLYP-D3(BJ), Mo(CO)(PMe3) is a mixture of spins (⟨S²⟩ is 2.21, against 2.00 for a pure triplet), which makes B2GP-PLYP-D3(BJ) less sure."]}, "run_times": ["ωB97X-D3(BJ) relaxations of a neutral species, with its vibrations, and its single points in four functionals and with spin–orbit coupling, and its ions at that structure, its Hartree–Fock orbitals and its dipole in small fields, in PySCF (16 atoms): 3,118 s on 8 vCPUs (AMD EPYC).", "ωB97X-D3(BJ) single points of a neutral and its cation, with the neutral's Hartree–Fock orbitals and G0W0 levels, in PySCF (16 atoms): 209 s on 8 vCPUs (Intel Xeon)."]}